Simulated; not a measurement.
{"formula": "HfTi2Pd4Sb4", "space_group": "I-42m", "property": "Seebeck coefficient against doping and temperature", "of": {"carriers": "holes"}, "method": {"name": "Boltzmann equation at a constant relaxation time, on HSE06's bands with spin–orbit coupling, as our own script fitted them to its levels and r²SCAN's", "program": "The DFT code and BoltzTraP2 26.3.1", "known_error": "In our tests on 16 doped crystals with gaps under 1 eV in r²SCAN, it missed 66 measured coefficients by 20 μV/K in the median, and nine in ten by under 70."}, "notes": ["BoltzTraP2 interpolated the bands from 245 k-points that symmetry leaves distinct, and misses further points near the edges by about 1 meV.", "In an intermetallic compound of a transition metal, HSE06 can make the gap far too wide.", "Each mass is that of one parabolic band with as many holes and the same conductivity or Seebeck coefficient. Those are of the holes alone, and count the undoped crystal's own among them.", "The values without an axis are for grains of all orientations side by side.", "While one sign of carrier conducts, the coefficient depends on how the relaxation time changes with energy, and not on its length. The second set of values has scattering in proportion to the density of states, which in doped crystals missed measurements by more, nearly always falling short, and sometimes had the wrong sign.", "Doping only moves the Fermi level in the static crystal's bands, which is crude at 10²¹ per cm³. Phonon drag and polarons are left out, and whether the crystal can be so doped or so heated isn't calculated."], "caution": "Some of these results are doubtful; see the notes after them.", "values": {"seebeck_coefficient_microvolt_per_K": null}, "structure": {"cell": {"a": 6.233, "c": 12.271}, "sites": [["Hf", "2a", 0, 0, 0], ["Ti", "4d", 0, 0.5, 0.25], ["Pd", "8i", 0.2405, 0.2405, 0.1317], ["Sb", "4c", 0, 0.5, 0], ["Sb", "4e", 0, 0, 0.2608]], "relaxed_in": "r²SCAN", "starting_structure": "a calculated one from the Open Quantum Materials Database"}, "ground_state": {"method": "r²SCAN", "program": "dft", "energy_above_hull_meV_per_atom": 5, "magnetic_order": "none"}, "notes_on_the_results": {"notes": ["The fit to HSE06's levels misses by more than our check allows. So the figures are only a guide, and aren't counted as this crystal's values.", "The bands are r²SCAN's, corrected by a fit to HSE06's own levels at 59 k-points. Near the edges the fit misses a point that is left out of it by about 34 meV, on average.", "The bands have a gap of 0.93 eV, against a gap of 0.72 eV in r²SCAN with spin–orbit coupling. HSE06 was made self-consistent on a thin k-mesh, which can widen a narrow gap by about 0.05 eV.", "Within 0.3 eV of their top, the valence bands have maxima at Γ (one valley), at Γ (one valley, 0.04 eV lower), at the zone-boundary point k = (0.5, 0.5, 0) (one valley, 0.13 eV lower) and at Γ (one valley, 0.18 eV lower). Here k is in the reciprocal axes of the conventional cell. Near the conduction band's bottom the fit misses one of HSE06's own levels by 145 meV. Valleys with a barrier of under 15 meV between them count as one.", "The undoped crystal's own electrons and holes change the coefficient by 10 μV/K or more up to 10¹⁹ per cm³ at 900 K, and the second set's often at heavier doping and lower temperature too. Those values hang on the gap, and on giving electrons and holes the same relaxation time.", "The undoped values hang on the gap, and the coefficient above all on the assumption that electrons and holes have the same relaxation time. At 900 K the two sets disagree even in its sign, so the bands alone don't settle it. At 600 K they hold only for a perfect crystal, since a real one's defects can outnumber so few carriers. At 300 K the gap is too wide for the sums to give them.", "The highest power factor is sought among the dopings of 10¹⁷ to 10²¹ per cm³ that give the coefficient the carriers' own sign, and leave the Fermi level within 0.5 eV of the gap. At 900 K it is still rising at one of those limits. At 300 K its coefficient is under 100 μV/K in size, so the carriers' own conduction of heat would leave a poor thermoelectric.", "The remaining notes are on the crystal's structure and ground state.", "Without spin–orbit coupling, a narrow gap in r²SCAN of a compound of Sb, Te, Hg or Tl can be too wide as well as too narrow."]}, "run_times": {"this_property": ["r²SCAN+SOC single point with band energies, 9 runs (11 atoms, 75 k-points): from 13 s (bands at 22 k-points) to 65 s (bands at 48 k-points) on 16 vCPUs, summing to 5.6 min.", "Gaussian-process model of a hybrid's correction to the bands, 5 runs: 2 to 4 s each on 4 vCPUs (AMD EPYC), summing to 15 s.", "HSE06+SOC single point with band energies, 5 runs (11 atoms, 16 k-points, light settings): from 1.7 min (bands at 12 k-points) to 4.2 min (bands at 9 k-points) on 16 vCPUs, summing to 16 min.", "BoltzTraP2, band interpolation and Boltzmann transport (11 atoms, 28 bands, 245 irreducible k-points): 17 s on 4 vCPUs (AMD EPYC).", "BoltzTraP2, band interpolation and search for valleys (11 atoms, 28 bands, 245 irreducible k-points): 8 s on 4 vCPUs (AMD EPYC).", "Together these used 5.8 vCPU-hours."]}}